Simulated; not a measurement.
{"formula": "InTiNbO6", "space_group": "P-31c", "property": "refractive index and optical absorption", "method": {"name": "r²SCAN by independent particles, moved to HSE06's gap, without excitons, local fields, phonons or spin–orbit coupling", "program": "dft", "known_error": "In our tests on 54 crystals with direct gaps over 1.2 eV, it missed the refractive index measured below the gap by 3% on average, while Abbe numbers were about a quarter too high, and absorption near the edge was often only half the measured."}, "notes": ["The onsets share the error of HSE06's gap. In our tests on 35 oxides of early transition metals to which it gave over 4 eV, HSE06's gap was always wider than the measured one, mostly an edge of absorption, by 1.0 eV on average.", "Coordinates of k are in the reciprocal axes of the conventional cell.", "The remaining notes are on the crystal's structure and ground state.", "In a wide-gap oxide of Ti, V, Nb, Ta, Mo or W, the gap in r²SCAN is typically 0 to 15% below the measured edge of absorption, by our tests."], "values": {"refractive_index_at_long_wavelengths": 2.23, "electronic_permittivity": 4.96, "refractive_index_at_589_nm": 2.3, "refractive_index_at_589_nm_by_polarisation": {"across c": 2.36, "along c": 2.18}, "birefringence_at_long_wavelengths": 0.162, "birefringence_at_589_nm": 0.177, "abbe_number": 23, "onset_of_direct_absorption_at_1_per_μm_eV": 4.49, "onset_above_band_gap_eV": 0.43, "onset_of_direct_absorption_at_10_per_μm_eV": 4.77, "direct_absorption_at_589_nm_per_μm": 0, "efficiency_of_an_ideal_solar_cell_0.5_μm_thick_by_direct_absorption_percent": 0.0}, "structure": {"cell": {"a": 5.138, "c": 9.151}, "sites": [["In", "2b", 0, 0, 0], ["Ti", "2c", "1/3", "2/3", 0.25], ["Nb", "2d", "2/3", "1/3", 0.25], ["O", "12i", 0.0037, 0.3544, 0.1351]], "relaxed_in": "r²SCAN", "starting_structure": "a calculated one from the Alexandria database"}, "ground_state": {"method": "r²SCAN", "program": "dft", "energy_above_hull_meV_per_atom": 43, "magnetic_order": "none"}, "notes_on_the_results": {"notes": ["Every transition is moved up by 1.08 eV, which makes the least direct gap 4.28 eV, as in HSE06. The band gap in HSE06 is 4.05 eV, and without phonons nothing is absorbed between the two.", "The transition across r²SCAN's least direct gap, at a point near k = (0.62, −0.29, 0.4), is forbidden or nearly so: its Kane energy 2|p|²/m is under 0.01 eV. The first transition at that point whose mean Kane energy is 1 eV or more lies 1.50 eV higher.", "The polarisations' onsets lie close together: their spread, from where one reaches 1 per μm to where all do, is 0.01 eV.", "Up to 11 eV, the mean ε₂, smoothed, has peaks of 7.8 at 5.7 eV and 5.6 at 8.6 eV."]}, "run_times": {"this_property": ["HSE06 single point with band energies (18 atoms, 32 k-points, bands at 3 k-points): 20 s on 16 vCPUs (AMD EPYC).", "r²SCAN single point with independent-particle optics, 2 runs (18 atoms, 75 k-points): 13 s (1 k-point for the optics, 47 empty bands) and 4.3 min (69 empty bands) on 4 vCPUs (AMD EPYC).", "Together these used 23 vCPU-minutes."]}}